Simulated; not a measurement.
{"formula": "La2MgIr3Al4", "space_group": "P-4m2", "property": "relaxed structure and formation energy", "method": {"name": "r²SCAN", "program": "dft", "known_error": "On alloys and other crystals with few anions or none in our tests, it missed measured formation enthalpies by 0.05 eV per atom and volumes by 1.5% on average. Its competing phases and elements may have used any of our builds. Put on one zero, their energies agreed within 0.13 meV per atom in nine of ten, but about one magnetic run in fifty ended in another state."}, "notes": ["A learned potential took the relaxation's first steps, and DFT finished it. No distortion of lower symmetry was looked for, except any that an order of spins or orbitals brings, so the crystal may be unstable against one.", "The values with spin–orbit coupling rest on a further run, with no atom moved. All the others leave it out.", "The hull is built from a list of measured and predicted phases of these elements, in the same method. Most of those were relaxed by a learned potential and then loosely by DFT, which in a few left the potential's cell as it was.", "In our tests the cohesive energies of 22 transition metals missed by 0.4 eV per atom on average, and a compound carries its elements' errors in proportion.", "The states at the Fermi level are averaged over about 0.1 eV.", "A label such as Ir1 counts that element's sites, in the structure's order.", "The formation energy is relative to double hcp La, hcp Mg, fcc Ir and fcc Al.", "Our list of phases has no other structure of this formula, so none was compared."], "caution": "Some of these results are doubtful; see the notes after them.", "structure": {"cell": {"a": 4.192, "c": 11.202}, "sites": [["La", "2g", 0, 0.5, 0.2642], ["Mg", "1a", 0, 0, 0], ["Ir", "1b", 0.5, 0.5, 0], ["Ir", "2g", 0, 0.5, 0.6297], ["Al", "1c", 0.5, 0.5, 0.5], ["Al", "1d", 0, 0, 0.5], ["Al", "2g", 0, 0.5, 0.8603]], "relaxed_in": "r²SCAN", "before_relaxation": {"source": "a calculated one from the Alexandria database", "space_group": "P-4m2", "cell": {"a": 4.208, "c": 11.245}, "sites": [["La", "2g", 0, 0.5, 0.2644], ["Mg", "1a", 0, 0, 0], ["Ir", "1b", 0.5, 0.5, 0], ["Ir", "2g", 0, 0.5, 0.6298], ["Al", "1c", 0.5, 0.5, 0.5], ["Al", "1d", 0, 0, 0.5], ["Al", "2g", 0, 0.5, 0.8592]]}}, "values": {"formation_energy_eV_per_atom": -0.746, "energy_above_hull_meV_per_atom": 96, "cohesive_energy_eV_per_atom": 5.28, "band_gap_eV": 0.0, "states_at_fermi_level_per_eV_per_atom": 0.74, "unenhanced_sommerfeld_coefficient_mJ_per_K2_per_mol_of_atoms": 1.75, "density_g_per_cm3": 8.32, "volume_Å3_per_atom": 19.68, "magnetic_order": "none", "formation_energy_with_spin_orbit_eV_per_atom": -0.741, "band_gap_with_spin_orbit_eV": 0.0, "states_at_fermi_level_with_spin_orbit_per_eV_per_atom": 0.65, "dimensions_of_bonding": 3, "is_polar": false, "nearest_neighbours_Å": {"Ir–Al": 2.55, "Mg–Al": 2.62, "La–Ir": 3.19}, "neighbours": {"La": "6 Ir (4 at 3.19 and 2 at 3.63 Å), 8 Al (4 at 3.28 and 4 at 3.37 Å) and 2 Mg at 3.63 Å", "Mg": "4 Al at 2.62 Å, 4 Ir at 2.96 Å and 4 La at 3.63 Å [distorted cuboctahedron]", "Ir1": "4 Al at 2.62 Å, 4 Mg at 2.96 Å and 4 La at 3.63 Å [distorted cuboctahedron]", "Ir2": "5 Al (4 at 2.55 and 1 at 2.58 Å) and 4 La at 3.19 Å", "Al1 and Al2": "4 Ir at 2.55 Å, 4 Al at 2.96 Å and 4 La at 3.37 Å [distorted cuboctahedron]", "Al3": "3 Ir (1 at 2.58 and 2 at 2.62 Å), 2 Mg at 2.62 Å and 4 La at 3.28 Å"}, "lowest_mixture_of_other_formulas": [{"formula": "La2Ir3Al9", "space_group": "Cmcm", "share_of_atoms": 0.42, "formation_energy_eV_per_atom": -0.887, "structure_is_from": "the Materials Project"}, {"formula": "LaIr2Al2", "space_group": "P4/nmm", "share_of_atoms": 0.3, "formation_energy_eV_per_atom": -0.966, "structure_is_from": "OQMD"}, {"formula": "LaMgIr", "space_group": "Pnma", "share_of_atoms": 0.24, "formation_energy_eV_per_atom": -0.656, "structure_is_by_analogy": true}, {"formula": "Mg2IrAl", "space_group": "P6_3/mmc", "share_of_atoms": 0.04, "formation_energy_eV_per_atom": -0.562, "structure_is_from": "Alexandria"}], "energy_above_that_mixture_meV_per_atom": 96}, "notes_on_the_results": {"notes": ["In a separate calculation of its elastic constants at 0 K, a strain lowered the structure's energy, so it came out mechanically unstable. These values are for it undistorted.", "No lower state came from starting with parallel spins."]}, "run_times": {"relaxation_and_ground_state": ["The learned potential PET-MAD, first guess at the structure, which DFT may not use (10 atoms): 15 s on 4 vCPUs (AMD EPYC).", "r²SCAN single point, 5 runs (10 atoms): from 12 s (196 k-points, light settings) to 28 s (432 k-points) on 4 vCPUs, summing to 1.9 min.", "r²SCAN relaxation (10 atoms, 196 k-points, 6 steps): 31 s on 4 vCPUs (Intel Xeon).", "r²SCAN single point with band energies (10 atoms, 256 k-points, bands at 121 k-points): 10 s on 16 vCPUs (AMD EPYC).", "r²SCAN single point with density of states (10 atoms, 147 k-points, 1,176-point k-mesh for the density of states): 9 s on 16 vCPUs (AMD EPYC).", "r²SCAN+SOC single point with density of states (10 atoms, 147 k-points, 1,176-point k-mesh for the density of states): 26 s on 16 vCPUs (AMD EPYC).", "Together these used 22 vCPU-minutes."]}}